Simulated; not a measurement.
{"property": "migration barrier of a dopant or an impurity", "host": "La2O3", "host_structure": "hexagonal", "guest": "Ta", "defect": "interstitial Ta", "charge": 5, "unpaired_electrons": 0, "choice_of_charge": "A rough first look in r²SCAN tried the charges +5, +4, +3 and +2. This one was taken as the lowest of those over part of the gap. It needn't be the stable one at a given Fermi level.", "definition": "The highest point of the lowest path that was found on which the guest can travel without end in at least one direction, counted from the defect's lowest form (a form is a relaxed local minimum), at a fixed charge and spin. As for diffusion in equilibrium, the path needn't pass through that form, though a guest that starts there has to get out of it first. The guest may take a host atom's site while that atom stays beside it (within 3.3 Å for the lowest form, unless the path has a lower one, and about 4.7 Å on the way, or 0.3 Å more in the larger cell). It leaves out the energy to form the defect, and any trapping at others.", "method": "Plane-wave PAW DFT in our DFT code, on the host's r²SCAN lattice, with the supercell fixed and all atoms free. Forms were relaxed from many starts and joined by climbing-image elastic bands, in r²SCAN at 420 eV, in 90 sites with one mean-value k-point. The search then went on from its low forms and hops in 240 sites with the Γ point. In all it took 174 relaxations and 137 bands in r²SCAN. r²SCAN's barrier is from single points on the deciding structures, at 520 eV with one mean-value k-point. HSE06's adds to each of those the change from r²SCAN to HSE06 in the 90-site cell, where both relaxed the forms and the bands. HSE06 had no search of its own. The barrier has no spin polarisation. Single points at 420 eV, with the searches' k-points, then tested the lowest form and the highest saddle against r²SCAN's triplet and, if that lay under 2.5 eV above, against a start with opposite spins. Warnings about magnetism can come from those. A charged cell has a uniform background, and no correction, which would nearly cancel in a barrier. There is no zero-point, thermal, spin–orbit or added dispersion term.", "known_errors": "Against measured barriers of interstitials, r²SCAN missed 13 in covalent semiconductors, mostly silicon, by 0.11 eV on average (at worst 0.75 too low); 5 of H, Li and He in TiO₂, SnO₂ and In₂O₃ by 0.42 eV on average (at worst 1.15 too low); and 10 loosely measured ones, most in nitrides, by 0.43 eV on average (at worst 1.15 too low). HSE06 did about as well. None was of a halogen or in HfO₂, ZrO₂ or Al₂O₃, and a measured barrier can include trapping or be along a harder direction. The search can miss a lower form or path. A second one, with other random starts and twice the effort, moved 3 of 97 barriers by over 0.1 eV. VASP, on the same structures, came within 0.02 eV of 18 r²SCAN barriers of closed-shell defects in hosts with a gap, on average, and 0.11 at worst.", "migration_barrier_eV": {"r2SCAN": 1.73, "HSE06": 1.81}, "r2SCAN_barrier_is_for_travel": "within the (0 0 1) plane", "directions": {"about": "These are r²SCAN's as relaxed, and those by extent count from form A. Directions and planes are in the conventional cell, and stand for their equivalents, which together may span more dimensions than one path does. All but the lowest had a lighter search, and so are upper bounds.", "r2SCAN_barriers_by_extent_of_travel_eV": {"within the (0 0 1) plane": 1.73, "in all three dimensions": 2.76}}, "path": {"about": "Structures and energies here are r²SCAN's as relaxed, before the final single points, and energies count from form A. A letter stands for all of a form's copies by symmetry, and a hop may be taken either way. Up to five of the lowest forms are listed, with those on the path. Other atoms than those named may lie well off their sites.", "forms": {"A": {"r2SCAN_energy_eV": 0.0, "is": "Ta between the sites. Nearest to the guest are 6 O at 2.00 Å."}, "B": {"r2SCAN_energy_eV": 0.23, "is": "Ta between the sites, with a displaced La atom 3.2 Å from it. Nearest to the guest are 6 O at 1.93 to 2.06 Å."}, "C": {"r2SCAN_energy_eV": 0.61, "is": "Ta 0.4 Å from a site of La, with a displaced La atom 3.3 Å from it. Nearest to the guest are 6 O at 1.99 to 2.05 Å."}, "D": {"r2SCAN_energy_eV": 0.67, "is": "Ta between the sites. Nearest to the guest are 6 O at 1.96 to 2.06 Å."}, "E": {"r2SCAN_energy_eV": 0.73, "is": "Ta between the sites. Nearest to the guest are 7 O at 2.04 to 2.12 Å."}, "F": {"r2SCAN_energy_eV": 0.85, "is": "Ta between the sites. Nearest to the guest are 6 O at 1.97 to 2.01 Å."}}, "hops": [{"hop": 1, "between": ["A", "F"], "largest_moves": "Ta by 2.0 Å, O by 1.0 Å and O by 1.0 Å", "r2SCAN_energies_along_it_eV": [0.0, 0.11, 0.51, 1.26, 1.73, 1.24, 1.14, 1.15, 0.85], "is_the_highest": true}], "a_sequence_of_hops_that_repeats": [1, 1], "at_the_highest_saddle": "Nearest to the guest are 4 O at 1.84 to 1.86 Å."}, "r2SCAN_as_relaxed_by_sites_in_the_supercell_eV": {"90": 1.64, "240": 1.74, "90, for the larger cell's form and saddle": 1.64}, "structures": {"about": "The cells are the host's r²SCAN ones. The atoms are those within 4.5 Å of the guest, in Å from it, as r²SCAN relaxed them. The saddle needn't lie beside the lowest form.", "space_group": "P-3m1 (164)", "conventional_cell_ang": [[3.936, 0.0, 0.0], [-1.968, 3.408, 0.0], [0.0, 0.0, 6.124]], "supercell_ang": [[15.743, 0.0, 0.0], [-7.872, 13.634, 0.0], [0.0, 0.0, 18.372]], "lowest_form": ["Ta 0.00 0.00 0.00", "O 0.00 1.69 1.07", "O 1.46 0.85 -1.07", "O -1.46 0.85 -1.07", "O 1.46 -0.85 1.07", "O -1.46 -0.85 1.07", "O 0.00 -1.69 -1.07", "La 2.15 -1.24 -2.09", "La -2.15 -1.24 -2.09", "La 0.00 2.48 -2.10", "La 2.15 1.24 2.10", "La 0.00 -2.49 2.10", "La -2.15 1.24 2.10", "O 0.00 0.00 -3.54", "O 0.00 -0.01 3.54"], "highest_saddle": ["Ta 0.00 0.00 0.00", "O -1.71 -0.14 -0.69", "O 0.80 -1.55 0.64", "O -0.24 0.90 1.61", "O 1.23 0.19 -1.39", "O -0.43 2.69 -0.76", "La -0.58 1.32 -2.63", "La 1.87 -0.09 2.49", "La -2.66 -0.21 1.95", "La 1.50 -2.50 -1.80", "O -0.56 -1.33 -3.21", "O 3.30 0.84 0.93", "O -2.49 -2.33 0.92", "O -0.49 -1.50 3.31", "O -0.43 -3.54 -0.87", "La -0.48 3.33 1.65", "La -2.44 -2.48 -1.58", "La -0.55 -3.54 1.62", "La 3.54 1.01 -1.56", "O 1.77 2.21 3.20", "O 1.44 2.42 -3.24", "O -4.32 0.90 0.84"]}, "warnings_in_any_run_including_those_set_aside": {"cutoff_below_recommended": "The cutoff of 420 eV is below the recommended 500 eV.", "changed_orbitals": "An atom's p, d or f electrons moved to other orbitals or atoms between two SCF runs.", "changed_spin": "The magnetic moment of an atom or the cell changed by 0.3 Bohr magnetons between two SCF runs.", "lost_moment": "An atom or the cell lost its initial magnetic moment.", "barrier_in_doubt": "The path is highest at an end point, so it has no barrier, to the accuracy of force_tolerance.", "neb_end_point": "The last end point has a residual force of 0.571 eV/Å, so the barrier from this end point is underestimated.", "neb_electronic_states": "The barrier may be based on energies from two different electronic states."}, "run_times": ["a first look at one charge, with several r²SCAN relaxations side by side, in our DFT code (91 atoms): 1,174 s on 16 vCPUs (AMD EPYC).", "a stretch of the search, which is many r²SCAN relaxations and elastic bands, in our DFT code, 6 runs (91 to 241 atoms): 692 to 6,413 s each on 16 vCPUs (AMD EPYC).", "r²SCAN single point, in our DFT code, 2 runs (91 atoms): 49 to 57 s each on 16 vCPUs (AMD EPYC).", "r²SCAN single point, at the higher cutoff and on the finer mesh, in our DFT code, 3 runs (241 atoms): 132 to 161 s each on 16 vCPUs (AMD EPYC).", "relaxations in r²SCAN and then in HSE06, in our DFT code (91 atoms): 130 s on 16 vCPUs (AMD EPYC).", "elastic bands in r²SCAN and then in HSE06, with their ends' relaxations, in our DFT code, 2 runs (91 atoms): 668 to 913 s each on 16 vCPUs (AMD EPYC).", "HSE06 single point, in our DFT code (91 atoms): 118 s on 16 vCPUs (AMD EPYC).", "r²SCAN single points that test a closed shell against spin-polarised states, in our DFT code, 3 runs (91 to 241 atoms): 118 to 619 s each on 16 vCPUs (AMD EPYC)."]}